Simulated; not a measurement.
{"property": "binding of a point defect to a dislocation", "host": "GaAs", "host_structure": "zinc-blende", "dislocation": "perfect 60° dislocation", "burgers_vector": "1/2⟨110⟩, 4.01 Å long", "line": "⟨110⟩", "glide_plane": "{111}", "core": "As core", "form": "glide set, with a 5/7 ring and a single period (rings as seen along the line)", "defect": "Bi in place of As", "series": ["Substitutes for As, and its vacancy, at the perfect 60° dislocation (As core) in GaAs, by defect", "Bi in place of As at the dislocations of GaAs, by dislocation"], "definition": "The defect's energy in the perfect crystal less that at its best place found at the core, each over the same cell without it, so that a positive value means attraction. The defect is defined by the atoms added and removed, and may take any shape. The main value has the Fermi level at the middle of each method's own gap, and on each side the charge that HSE06 makes stable there, among those found. The cores' own bands keep their filling.", "cell": "A periodic cell of 576 atoms, 16.0 Å long along the line, has two straight dislocations of opposite sign. Each lies 20 Å from the nearest other, and the cell was strained to cancel its mean stress, except along the line. They were begun undissociated, and the cell is too small for widely split partials. The two cores are chemically unlike, and can carry opposite charges, which shifts each one's electrostatic potential. One dislocation takes the defect.", "method": "Plane-wave PAW DFT in our DFT code, at 0 K, with no vibrations or spin–orbit coupling. Every run has a cutoff of 330 eV (the middle of its fade, and below the program's default for many elements), with our DFT code's larger frozen core for As, and Gaussian smearing of 0.01 eV. r²SCAN relaxed the structures, at its own lattice. The values in HSE06 and a dielectric-dependent r²SCAN hybrid (8.6% exact exchange, which is 1/ε∞ in r²SCAN) are single points on those. Each supercell's energy follows our DFT code's search for lower electronic states, magnetic ones included. The reference is a perfect supercell of 576 atoms with the same length along the line. Forces are under 0.02 eV/Å, at the k-point (¼, ¼, ¼). Charged cells have Kumagai and Oba's correction, with r²SCAN's static permittivity (a mean of 13.7), and the two cells are aligned by the potential at the atoms farthest from the cores. A charge counts only where our own test finds its carriers bound to the defect, and not spread through the cell or along a core. A carrier that only a hybrid's own relaxation would trap is missed.", "search": "At the core the learned potential PET-MAD made 57 relaxations, from unlike sites and from random leaps. At each charge of the main search another learned potential relaxed 37 starts. DFT relaxed 20 structures: the lowest of those and some sites picked for their strain or bonding, and at other charges its own lowest and some with a bond opened. The perfect crystal was searched likewise, with 3 in DFT.", "known_errors": "This kind of calculation missed its small check against measurements. In Si, r²SCAN binds neutral O 44% and neutral B 90% more strongly than measured, and neutral Au 53% more weakly, though measurements average over sites. A weaker check of sites, mostly against images of nitride alloys, passed with 9 of 10: in eight cases in GaN, AlN and diamond (four from one experiment) r²SCAN puts the solute on the observed side of the core, as its size alone would, and in GaN it picks the dislocation that gathers more Al, but not the one that gathers more Mg. Binding energies in other hosts, and the charge levels, are unchecked. In 15 repeats, a cell with 1.8 times the atoms changed r²SCAN's binding by 0.025 eV (3%) on average, and by up to 0.08 eV (20%) for a charged dopant in GaAs. In 5, a longer line changed it by 0.016 eV (1%) on average. In 29 random cases, two searches from different seeds, one twice as wide and neither with exchanges of atoms, gave main values within 0.05 eV in 25. For a vacancy and an interstitial in SiC they differed by 0.6 and 0.7 eV (19 and 66%). In 6 cases the energy at some charge differed by over 0.1 eV, so the other charges and the levels are less sure. On 67 bindings in 14 semiconductors, r²SCAN in VASP differed by 0.024 eV (2%) on average, and at most by 0.18 eV (43%), for Cu in InP. That leaves out five in which VASP ended in another spin state, and those in which it gave no value. In 58 tests of r²SCAN, PBEsol and RPBE on small cells, these settings gave forces within 0.5% of those at 600 eV with the default cores.", "charge": {"at_the_core": 0, "in_the_perfect_crystal": 0}, "binding_energy_eV": {"r²SCAN": 0.56, "HSE06": 0.54, "dielectric-dependent r²SCAN hybrid": 0.56}, "agreement": "All find attraction. They span 0.02 eV, or 4% of their mean size.", "by_charge": {"+2": {"r²SCAN at the core": "2 As + 2 Ga at 2.63–2.82 Å, 0.0 μB", "r²SCAN in the perfect crystal": "leaves holes in a band"}, "+1": {"r²SCAN at the core": "3 Ga + 2 As at 2.68–3.33 Å, 1.0 μB", "r²SCAN in the perfect crystal": "not calculated"}, "0": {"r²SCAN at the core": "4 Ga at 2.67–2.80 Å, 0.0 μB", "r²SCAN in the perfect crystal": "4 Ga at 2.64 Å, 0.0 μB", "binding_eV": {"r²SCAN": 0.56, "HSE06": 0.54}}, "−2": {"r²SCAN at the core": "leaves electrons in a band", "r²SCAN in the perfect crystal": "leaves electrons in a band"}}, "charge_levels": {"about": "Transitions between the charges that count, in eV above the perfect crystal's valence edge, so with no shallow, hydrogen-like ones. HSE06 has only the charges that r²SCAN makes stable in or near its gap, at the core or in the crystal. The core's are given only within the window in which the clean core stays neutral, as judged by the clean array's bands and by opening or forming a bond to trap two carriers, with like trials of one. Here it's narrowed by a deeper trap, which separate runs found by relaxing a guest's charged form without the guest.", "r²SCAN": {"crystal's_gap": 0.96, "in_the_perfect_crystal": "none found", "window": [0.16, 0.72], "at_the_core": {"+2/0": 0.22}, "binding_eV_with_the_Fermi_level_at_the_window's_ends": [0.68, 0.56]}, "HSE06": {"crystal's_gap": 1.36, "in_the_perfect_crystal": "none found", "window": [0.39, 1.08], "at_the_core": {"+2/0": 0.44}, "binding_eV_with_the_Fermi_level_at_the_window's_ends": [0.64, 0.54]}}, "by_place": {"about": "r²SCAN's binding at each unlike place that it relaxed, with the charge 0 there and in the perfect crystal.", "columns": ["x from the core's middle (Å)", "y", "the clean site's volume (% over the crystal's)", "nearest atoms", "binding (eV)"], "rows": [[-1.7, 3.0, 9.4, "4 Ga at 2.67–2.80 Å", 0.56], [0.6, -0.2, 8.7, "2 Ga + 1 As at 2.60–2.72 Å", 0.48], [-1.5, -0.4, -3.2, "3 Ga + 1 As at 2.63–2.69 Å", 0.14], [10.1, 9.8, 0.2, "4 Ga at 2.64–2.65 Å", 0.02, "between the dislocations"], [0.7, -0.5, 8.7, "2 Ga + 2 As at 2.66–2.81 Å", -0.36], [-1.1, -3.7, -7.4, "4 Ga at 2.58–2.64 Å", -0.51]]}, "structures_in_r²SCAN": {"about": "Of the main states. Atoms are given in Å from the guest, with z along the line, and at the core y normal to {111}. The crystal's nearest neighbours are 2.45 Å apart. A Löwdin charge depends on its basis, and suits only a comparison of the two places.", "clean_core": {"period_ang": 4.01, "in_8.02_ang_of_line": {"rings_of_3_4_5_or_7_atoms": {"5": 2, "7": 6}, "atoms_without_their_four_usual_neighbours": {"As bonded to 1 As and 2 Ga": 2, "As bonded to 1 As and 3 Ga": 2}}, "shortest_and_longest_bonds_ang": {"Ga–As": [2.38, 2.63], "As–As": [2.46, 2.46]}, "least_and_greatest_bond_angle_deg": [83, 137]}, "at_the_core": {"ang_from_the_core's_middle": 3.5, "side": "away from the extra half-plane (stretched)", "clean_site's_Voronoi_volume_percent_over_the_crystal's": 9.4, "clean_site's_neighbours": {"Ga": 4}, "electron's_potential_energy_at_the_clean_site_over_the_far_atoms'_eV": -0.09, "nearest_atoms": "4 Ga at 2.67–2.80 Å", "ang_off_its_site": 0.08, "host_atoms_that_moved_over_0.3_bonds": 0, "Lowdin_charge_e": 0.2, "moment_added_to_the_cell_muB": 0.0, "atoms": ["Bi 0.00 0.00 0.00", "Ga -1.31 0.96 2.12", "Ga -1.32 0.97 -2.12", "Ga -0.85 -2.58 -0.08", "Ga 2.67 0.81 0.16", "As 0.14 -3.49 1.98", "As -0.08 0.03 -4.04", "As -0.08 0.03 4.06", "As 0.15 -3.50 -2.08", "As 2.23 -3.35 -0.75", "As 2.46 3.33 0.13", "As -1.15 3.44 -2.00", "As -1.15 3.44 2.06", "As -3.73 0.16 2.00", "As 3.84 0.00 -1.85", "As -3.73 0.16 -2.05"]}, "in_the_perfect_crystal": {"nearest_atoms": "4 Ga at 2.64 Å", "ang_off_its_site": 0.0, "host_atoms_that_moved_over_0.3_bonds": 0, "Lowdin_charge_e": 0.2, "moment_added_to_the_cell_muB": 0.0, "relaxation_volume_from_the_cell's_pressure_ang3": 15.7, "atoms": ["Bi 0.00 0.00 0.00", "Ga -1.25 0.88 2.15", "Ga -1.25 0.88 -2.15", "Ga 0.00 -2.64 0.00", "Ga 2.49 0.88 0.00", "As 0.00 0.00 4.05", "As 0.00 0.00 -4.05", "As 3.52 0.00 2.03", "As 1.17 -3.32 2.03", "As 3.52 0.00 -2.03", "As 1.17 -3.32 -2.03", "As 2.35 3.32 0.00", "As -2.35 -3.32 0.00", "As -3.52 0.00 -2.03", "As -1.18 3.32 -2.03", "As -1.18 3.32 2.03", "As -3.52 0.00 2.03"]}}, "run_times": ["r²SCAN relaxation of the host alone in the dipole's cell, with a search for lower electronic states, in our DFT code (576 atoms): 45 s on one H200.", "a search of a defect's sites and shapes, with the learned potential PET-MAD, 2 runs (576 atoms): 198 to 315 s each on 16 vCPUs (AMD EPYC).", "r²SCAN relaxation of the defect in the dipole's cell, with a search for lower electronic states, in our DFT code, 20 runs (576 atoms): 49 to 274 s each on one H100.", "relaxations with a learned potential, and not DFT, 7 runs (576 atoms): 3 to 8 s each on one shared H100.", "HSE06 single point of the defect in the dipole's cell, with a search for lower electronic states, in our DFT code, 2 runs (576 atoms): 100 to 103 s each on one H100.", "HSE06 single point of the host alone in the dipole's cell, with a search for lower electronic states, in our DFT code (576 atoms): 92 s on one H200.", "r²SCAN relaxation of carriers that the clean core traps, in the dipole's cell, with a search for lower electronic states, in our DFT code (576 atoms): 54 s on one H200.", "r²SCAN relaxation of carriers that the clean core traps, in the dipole's cell, with a search for lower electronic states, in our DFT code, 7 runs (576 atoms): 51 to 119 s each on one H100.", "dielectric-dependent r²SCAN hybrid single point of the defect in the dipole's cell, with a search for lower electronic states, in our DFT code (576 atoms): 132 s on one H100.", "dielectric-dependent r²SCAN hybrid single point of the host alone in the dipole's cell, with a search for lower electronic states, in our DFT code (576 atoms): 111 s on one H200.", "r²SCAN relaxation of the host alone in the perfect supercell, with a search for lower electronic states, in our DFT code (576 atoms): 41 s on one H100.", "r²SCAN relaxation of the defect in the perfect supercell, with a search for lower electronic states, in our DFT code, 3 runs (576 atoms): 45 to 57 s each on one H200.", "HSE06 single point of the defect in the perfect supercell, with a search for lower electronic states, in our DFT code (576 atoms): 88 s on one H200.", "HSE06 single point of the host alone in the perfect supercell, with a search for lower electronic states, in our DFT code (576 atoms): 87 s on one H200.", "dielectric-dependent r²SCAN hybrid single point of the defect in the perfect supercell, with a search for lower electronic states, in our DFT code (576 atoms): 126 s on one H100.", "dielectric-dependent r²SCAN hybrid single point of the host alone in the perfect supercell, with a search for lower electronic states, in our DFT code (576 atoms): 114 s on one H200."]}